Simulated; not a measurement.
{"formula": "TiTa2Ir", "space_group": "P4_2/mmc", "property": "plasma frequency and Fermi velocity", "method": {"name": "r²SCAN", "program": "The DFT code and BoltzTraP2 26.3.1", "known_error": "In our tests on 28 metals, its plasma frequencies missed the measured ones by 13% in the median and were mostly too high, most of all in the magnets Fe and FeSn, at 1.7 and 2.6 times the measured."}, "notes": ["BoltzTraP2 interpolated the bands from 3520 irreducible k-points. The sums over the Fermi surface are at 300 K, without spin–orbit coupling. The plasma frequency is Drude's, unscreened. All electrons are taken to have one mean free path λ, which isn't calculated. Correlations that make electrons heavier are left out.", "These are the figures of the magnetic order that is given, and can change much with that order."], "caution": "The crystal's structure or ground state is in some doubt; see the notes after the results.", "values": {"plasma_frequency_eV": 3.67, "rms_fermi_velocity_1e5_m_per_s": 3.82, "resistivity_times_mean_free_path_1e-16_ohm_m2": 15.3, "lowest_plasma_frequency_eV": 3.55, "highest_plasma_frequency_eV": 3.9, "resistivity_times_mean_free_path_along_best_axis_1e-16_ohm_m2": 13.8, "resistivity_times_mean_free_path_along_worst_axis_1e-16_ohm_m2": 16.1}, "structure": {"cell": {"a": 5.106, "c": 5.08}, "sites": [["Ti", "2e", 0, 0, 0.25], ["Ta", "4k", 0.2505, 0.5, 0.5], ["Ir", "2c", 0, 0.5, 0]], "relaxed_in": "r²SCAN", "starting_structure": "a calculated one from the Open Quantum Materials Database"}, "ground_state": {"method": "r²SCAN", "program": "dft", "energy_above_hull_meV_per_atom": 1, "magnetic_order": "antiferromagnetic", "kind_of_order_is_decided_in_this_method": false}, "notes_on_the_results": {"notes": ["The plasma frequency is 3.55 eV in the ab plane and 3.90 along c, with a root mean square of 3.67. On their own k-mesh, these sums have 0.59 states per eV and atom at the Fermi level.", "The resistivity times λ is 16.1 × 10⁻¹⁶ Ω m² in the ab plane and 13.8 along c, with a harmonic mean of 15.3.", "The remaining notes are on the crystal's structure and ground state.", "The magnetic order is undecided, since the lowest states are too close to rank with confidence. DFT often gives a metal weak moments that the real one lacks, so this one's may not be real."]}, "run_times": {"this_property": ["r²SCAN single point with band energies, 21 runs (16 atoms, 384 k-points, spin-polarised): from 31 s (bands at 263 k-points) to 3.7 min (bands at 440 k-points) on 16 vCPUs, summing to 26 min.", "BoltzTraP2, band interpolation and Boltzmann transport, 5 runs (16 atoms): from 4 s (20 bands, 210 irreducible k-points) to 17 s (22 bands, 1,300 irreducible k-points) on 4 vCPUs, summing to 40 s.", "BoltzTraP2, band interpolation and Boltzmann transport (16 atoms, 22 bands, 3,520 irreducible k-points): 64 s on 32 vCPUs (AMD EPYC).", "Together these used 7.5 vCPU-hours."]}}